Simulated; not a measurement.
{"formula": "BaLaSn3", "space_group": "Cmcm", "property": "relaxed structure and formation energy", "method": {"name": "r²SCAN", "program": "dft", "known_error": "On alloys and other crystals with few anions or none in our tests, it missed measured formation enthalpies by 0.05 eV per atom and volumes by 1.5% on average. Its competing phases and elements may have used any of our builds. Put on one zero, their energies agreed within 0.13 meV per atom in nine of ten, but about one magnetic run in fifty ended in another state."}, "notes": ["A learned potential took the relaxation's first steps, and DFT finished it. No distortion of lower symmetry was looked for, except any that an order of spins or orbitals brings, so the crystal may be unstable against one.", "The values with spin–orbit coupling rest on a further run, with no atom moved. All the others leave it out.", "The hull is built from a list of measured and predicted phases of these elements, in the same method. Most of those were relaxed by a learned potential and then loosely by DFT, which in a few left the potential's cell as it was.", "The states at the Fermi level are averaged over about 0.1 eV.", "A label such as Sn1 counts that element's sites, in the structure's order.", "Our list of phases has no other structure of this formula, so none was compared.", "r²SCAN puts grey tin, the reference for Sn, about 0.1 eV per atom too far below white tin, the metal (against the real difference in Mehl et al., arXiv:2010.07168). So a metal's formation energy can be about 0.1 eV too high for each Sn atom, as our fit to measured intermetallics also finds, with a wide scatter. That changes its energy above the hull only where elemental Sn is a competing phase."], "structure": {"cell": {"a": 4.985, "b": 30.456, "c": 4.584}, "sites": [["Ba", "4c", 0, 0.0757, 0.25], ["La", "4c", 0, 0.7983, 0.25], ["Sn", "4c", 0, 0.3719, 0.25], ["Sn", "4c", 0, 0.4727, 0.25], ["Sn", "4c", 0, 0.6905, 0.25]], "relaxed_in": "r²SCAN", "before_relaxation": {"source": "a calculated one from the Alexandria database", "space_group": "Cmcm", "cell": {"a": 4.932, "b": 30.647, "c": 4.613}, "sites": [["Ba", "4c", 0, 0.0774, 0.25], ["La", "4c", 0, 0.7972, 0.25], ["Sn", "4c", 0, 0.3721, 0.25], ["Sn", "4c", 0, 0.4722, 0.25], ["Sn", "4c", 0, 0.6905, 0.25]]}}, "values": {"formation_energy_eV_per_atom": -0.739, "energy_above_hull_meV_per_atom": 57, "cohesive_energy_eV_per_atom": 3.89, "band_gap_eV": 0.0, "states_at_fermi_level_per_eV_per_atom": 0.46, "unenhanced_sommerfeld_coefficient_mJ_per_K2_per_mol_of_atoms": 1.09, "density_g_per_cm3": 6.04, "volume_Å3_per_atom": 34.8, "magnetic_order": "none", "formation_energy_with_spin_orbit_eV_per_atom": -0.743, "band_gap_with_spin_orbit_eV": 0.0, "states_at_fermi_level_with_spin_orbit_per_eV_per_atom": 0.46, "dimensions_of_bonding": 3, "is_polar": false, "nearest_neighbours_Å": {"Sn–Sn": 2.83, "La–Sn": 3.28, "Ba–Sn": 3.69}, "neighbours": {"Ba": "12 Sn at 3.69 to 4.30 Å", "La": "7 Sn (1 at 3.28, 2 at 3.35 and 4 at 3.40 Å)", "Sn1": "3 Sn (2 at 2.98 and 1 at 3.07 Å), 2 La at 3.35 Å and 4 Ba at 3.74 Å", "Sn2": "3 Sn (2 at 2.83 and 1 at 3.07 Å) and 6 Ba (4 at 3.69 and 2 at 4.01 Å)", "Sn3": "2 Sn at 2.98 Å (101° apart), 5 La (1 at 3.28 and 4 at 3.40 Å) and 2 Ba at 4.30 Å"}, "lowest_mixture_of_other_formulas": [{"formula": "La2Sn3", "space_group": "P-1", "share_of_atoms": 0.5, "formation_energy_eV_per_atom": -0.837, "structure_is_from": "the Materials Project"}, {"formula": "BaSn2", "space_group": "P-3m1", "share_of_atoms": 0.3, "formation_energy_eV_per_atom": -0.696, "structure_is_from": "the Materials Project"}, {"formula": "BaSn", "space_group": "Cmcm", "share_of_atoms": 0.2, "formation_energy_eV_per_atom": -0.846, "structure_is_from": "the Materials Project"}], "energy_above_that_mixture_meV_per_atom": 57}, "notes_on_the_results": {"notes": ["The formation energy is relative to bcc Ba, double hcp La and grey Sn.", "No lower state came from starting with parallel or opposed spins."]}, "run_times": {"relaxation_and_ground_state": ["The learned potential PET-MAD, first guess at the structure, which DFT may not use (10 atoms): 11 s on 4 vCPUs (Intel Xeon).", "r²SCAN single point, 9 runs (10 atoms): from 12 s (96 k-points, light settings) to 38 s (96 k-points, spin-polarised, light settings) on 4 vCPUs (AMD EPYC), summing to 3.5 min.", "r²SCAN single point, 4 runs (20 atoms, spin-polarised, light settings): from 13 s (48 k-points) to 29 s (96 k-points) on 16 vCPUs (AMD EPYC), summing to 78 s.", "r²SCAN relaxation (10 atoms, 112 k-points, 5 steps): 12 s on 16 vCPUs (AMD EPYC).", "r²SCAN single point with band energies (10 atoms, 140 k-points, bands at 150 k-points): 19 s on 16 vCPUs (AMD EPYC).", "r²SCAN single point with density of states (10 atoms, 72 k-points, 576-point k-mesh for the density of states): 11 s on 16 vCPUs (AMD EPYC).", "r²SCAN+SOC single point with density of states (10 atoms, 72 k-points, 576-point k-mesh for the density of states): 47 s on 16 vCPUs (AMD EPYC).", "Together these used 59 vCPU-minutes."]}}